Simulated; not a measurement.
{"formula": "Sc3ZrN4", "space_group": "Cmmm", "property": "orbital make-up of the electronic states", "method": {"name": "r²SCAN, with Löwdin's projections of the states", "program": "our DFT code", "known_error": "In our tests on 61 crystals, our DFT code and VASP agreed within 0.05 eV on a centre and 1 point on a share nine times in ten, but another choice of orbitals often changes a share by 10 to 60% of itself, and typically moves a centre by 0.1 eV, or by 0.3 for an early metal's d and 0.7 for a metal's p."}, "notes": ["Our DFT code projects the states on free atoms' orbitals, made orthogonal by Löwdin's method, and our own script averages over energy, so counts and shares are approximate.", "A shell's centre is the mean energy of the middle 80% of its filled states, over all its element's atoms, and its marks are the means around their 10% and 90% points. Its count includes its share of the bonds, so a formally empty shell has one too.", "What a shell has below the lowest energy that is counted, as in the 2s bands of N, O and F, is left out, so its count can be short.", "Energies are from the Fermi level, and states are counted down to −12 eV. A shell may have gaps between its marks, so its centre is a mean and needn't be a level. Weight in a distant band can pull a mark far out, and the centre too.", "Densities of states are of both spins, and are converged to about 5%, except beside narrow peaks and in dips. Those at the Fermi level are averaged over about 0.1 eV, so beside a steep edge they take in its tail.", "The rest of the states lies in shells that aren't named, such as most elements' outer s, or in no orbital, as between the atoms. Most metals' empty p shells aren't projected on, so their neighbours' counts and shares take in part of that weight.", "The d shell of Sc is wide enough to take in part of the neighbours' states, so its weight in the filled states and at the Fermi level can be too high."], "structure": {"cell": {"a": 6.39, "b": 9.029, "c": 3.197}, "sites": [["Sc", "2a", 0, 0, 0], ["Sc", "4f", 0.25, 0.25, 0.5], ["Zr", "2b", 0.5, 0, 0], ["N", "4h", 0.251, 0, 0.5], ["N", "4i", 0, 0.2512, 0]], "relaxed_in": "r²SCAN", "starting_structure": "a calculated one from the Alexandria database"}, "values": {"filled_shells": {"Sc 3d": {"electrons_per_atom": 1.5, "centre_eV": -3.98, "lower_mark_eV": -5.7, "upper_mark_eV": -1.4}, "Zr 4d": {"electrons_per_atom": 2.2, "centre_eV": -4.47, "lower_mark_eV": -6.0, "upper_mark_eV": -1.4}, "N 2p": {"electrons_per_atom": 4.2, "centre_eV": -4.25, "lower_mark_eV": -5.7, "upper_mark_eV": -3.0}}, "states_at_the_fermi_level_per_eV_per_atom": 0.15, "mean_states_per_eV_per_atom_in_ranges_from_the_fermi_level": {"−1.5 to 0 eV": 0.083, "−0.3 to 0 eV": 0.14, "0 to 0.3 eV": 0.18, "0 to 1.5 eV": 0.26}, "shares_at_the_fermi_level_percent": {"Sc 3d": 53, "Zr 4d": 27, "N 2p": 18, "the rest": 2}, "states_at_the_fermi_level_per_eV_per_atom_of_its_element": {"Sc 3d": 0.21, "Zr 4d": 0.32, "N 2p": 0.052}}, "ground_state": {"method": "r²SCAN", "program": "our DFT code", "energy_above_hull_meV_per_atom": 0, "magnetic_order": "none"}, "notes_on_the_results": {"notes": ["Within 1.5 eV of the Fermi level the density of states, per eV and atom and averaged over about 0.1 eV, is highest (0.39) at the upper end of that range. Within 1.5 eV of the Fermi level it is lowest (0.014) at the lower end of that range."]}, "run_times": {"this_property": ["Our DFT code, r²SCAN single point with density of states (8 atoms, 539 k-points, 3,549-point k-mesh for the density of states): 17 s on 16 vCPUs (Intel Xeon)."]}}